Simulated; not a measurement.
{"formula": "Cu4Au5Ga", "space_group": "P4/mmm", "property": "orbital make-up of the electronic states", "method": {"name": "r²SCAN, with Löwdin's projections of the states", "program": "our DFT code", "known_error": "In our tests on 61 crystals, our DFT code and VASP agreed within 0.05 eV on a centre and 1 point on a share nine times in ten, but another choice of orbitals often changes a share by 10 to 60% of itself, and typically moves a centre by 0.1 eV, or by 0.3 for an early metal's d and 0.7 for a metal's p."}, "notes": ["Our DFT code projects the states on free atoms' orbitals, made orthogonal by Löwdin's method, and our own script averages over energy, so counts and shares are approximate.", "A shell's centre is the mean energy of the middle 80% of its filled states, over all its element's atoms, and its marks are the means around their 10% and 90% points. Its count includes its share of the bonds, so a formally empty shell has one too.", "Energies are from the Fermi level, and states are counted down to −12 eV, or −17 for Ga 4s and Ga 4p. A shell may have gaps between its marks, so its centre is a mean and needn't be a level. Weight in a distant band can pull a mark far out, and the centre too.", "Densities of states are of both spins, and are converged to about 5%, except beside narrow peaks and in dips. Those at the Fermi level are averaged over about 0.1 eV, so beside a steep edge they take in its tail.", "These states are calculated without spin–orbit coupling, which would split Au 5d."], "caution": "Some of these results are doubtful; see the notes after them.", "values": {"filled_shells": {"Cu 3d": {"electrons_per_atom": 9.8, "centre_eV": -2.53, "lower_mark_eV": -4.6, "upper_mark_eV": -1.8}, "Au 5d": {"electrons_per_atom": 9.7, "centre_eV": -4.9, "lower_mark_eV": -6.5, "upper_mark_eV": -2.5}, "Ga 4s": {"electrons_per_atom": 1.3, "centre_eV": -6.65, "lower_mark_eV": -10.4, "upper_mark_eV": -0.7}, "Ga 4p": {"electrons_per_atom": 2.4, "centre_eV": -4.67, "lower_mark_eV": -8.8, "upper_mark_eV": -0.8}}, "states_at_the_fermi_level_per_eV_per_atom": 0.29, "mean_states_per_eV_per_atom_in_ranges_from_the_fermi_level": {"−1.5 to 0 eV": 0.33, "−0.3 to 0 eV": 0.3, "0 to 0.3 eV": 0.31, "0 to 1.5 eV": 0.27}, "shares_at_the_fermi_level_percent": {"Cu 3d": 15, "Au 5d": 15, "Ga 4p": 10, "Ga 4s": 8, "the rest": 52}, "states_at_the_fermi_level_per_eV_per_atom_of_its_element": {"Cu 3d": 0.11, "Au 5d": 0.087, "Ga 4s": 0.24, "Ga 4p": 0.29}}, "structure": {"cell": {"a": 3.157, "c": 14.992}, "sites": [["Cu", "2g", 0, 0, 0.0973], ["Cu", "2g", 0, 0, 0.2913], ["Au", "1c", 0.5, 0.5, 0], ["Au", "2h", 0.5, 0.5, 0.1945], ["Au", "2h", 0.5, 0.5, 0.3918], ["Ga", "1b", 0, 0, 0.5]], "relaxed_in": "r²SCAN", "starting_structure": "a calculated one from the Alexandria database"}, "ground_state": {"method": "r²SCAN", "program": "our DFT code", "energy_above_hull_meV_per_atom": 41, "magnetic_order": "none"}, "notes_on_the_results": {"notes": ["Within 1.5 eV of the Fermi level the density of states, per eV and atom and averaged over about 0.1 eV, is highest (0.61) at the lower end of that range. Within 1.5 eV of the Fermi level it is lowest (0.22) at +1.45 eV.", "The rest of the states lies in shells that aren't named, such as most elements' outer s, or in no orbital, as between the atoms. At the Fermi level it is so large that the named shells are a poor description. Most metals' empty p shells aren't projected on, so their neighbours' counts and shares take in part of that weight.", "The remaining notes are on the crystal's structure and ground state.", "The crystal's relaxation moved far from the starting structure."]}, "run_times": {"this_property": ["Our DFT code, r²SCAN single point with density of states (10 atoms, 363 k-points, 2,205-point k-mesh for the density of states): 18 s on 16 vCPUs (AMD EPYC)."]}}